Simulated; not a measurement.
{"formula": "Cu2GaAlSe4", "space_group": "I-42m", "property": "point defect", "of": {"defect": "Ga on Cu's site"}, "method": {"name": "HSE06 supercell at one k-point, with the atoms held where r²SCAN left them after a search in PBEsol, and corrected for its size", "program": "VASP 6.6.1, with our DFT code for the band gap and the permittivities, and pydefect 0.10.1 for the correction"}, "notes": ["Charges from +2 to 0 were calculated, in a supercell of 48 atoms whose images lie 10.4 Å apart. There, at one mean-value k-point, away from Γ, VASP relaxed twelve defect structures with PBEsol, and then, with r²SCAN, the best at each charge that the defect held. A relaxation stops, often at its first step in the second functional, once it is predicted to gain under 4 meV more in the first or 8 meV in the second, and that gain is counted. One that runs out of steps may have up to 50 meV left. The size correction (after Kumagai and Oba) uses a static permittivity of 9.9 to 10.7 by axis.", "Only the nearest neighbours are listed, so longer bonds may be left out.", "The remaining notes are on the crystal's structure and ground state.", "r²SCAN puts Cu's and Ag's filled d levels too high, so such a compound's gap is typically 0.6 to 1.1 eV too narrow, and can close."], "caution": "Some of these results are doubtful; see the notes after them.", "values": {"host_band_gap_eV": 1.37}, "structure": {"cell": {"a": 5.542, "c": 11.294}, "sites": [["Cu", "4d", 0, 0.5, 0.25], ["Ga", "2a", 0, 0, 0], ["Al", "2b", 0, 0, 0.5], ["Se", "8i", 0.2481, 0.2481, 0.3728]], "relaxed_in": "r²SCAN", "starting_structure": "a calculated one from the Alexandria database"}, "ground_state": {"method": "r²SCAN", "program": "our DFT code", "energy_above_hull_meV_per_atom": 13, "magnetic_order": "none"}, "notes_on_the_results": {"notes": ["VASP then ran HSE06 on four of the defect's structures and on the perfect cell, with the atoms held. Those are the states that were stable in r²SCAN or might become so, and the hybrid hasn't tested any other charge. The valence-band top is the perfect cell's highest level, moved by r²SCAN's step from its k-point to the true top, and the gap of 1.4 eV is HSE06's by our DFT code.", "As the Fermi level rises through the gap, the defect's charge seems to go from +2 to 0. (+2/0) isn't settled: at a charge of +1, the study in r²SCAN, with self-interaction taken out, traps its electron, and the hybrid binds it less than that study does, and by under 0.6 eV if at all, on a structure from that study. Whatever that state's energy, the charges +2 and 0 cross 1.08 eV above the valence-band top and 0.28 eV below the conduction-band bottom. The charge of 0 may not be stable at all, since the state at a charge of +1 may lie lower. No negative state was found to be stable in the gap.", "Counting from the valence-band top, the study from r²SCAN's energies, in the same gap, has (+2/0) at 1.04 eV.", "At a charge of +2, it has 4 Se at 2.42 Å, where Cu had 4 Se at 2.40 Å. At a charge of 0, it has 3 Se at 2.58 to 2.62 Å, 1 Cu at 2.66 Å, 1 Al at 2.80 Å and 1 Ga at 2.92 Å, where Cu had 4 Se at 2.40 Å (of which 1 Se is now 3.85 Å away), and lies 1.6 Å off the site.", "No run was made at a negative charge, since the search stops where PBEsol shows no level of the defect's own for more electrons, so such a state isn't ruled out.", "These further numbers aren't settled. A state at a charge of +1 isn't counted, since a carrier is bound less than in r²SCAN with its self-interaction taken out. If it is counted, then by HSE06's own states, at +2, +1 and 0, the metastable (+2/+1) lies 0.09 eV below the conduction-band bottom.", "The remaining notes are on the crystal's structure and ground state.", "Another structure of this formula, one from the Materials Project in space group I-4, lies 12 meV per atom below the crystal."], "on_the_method": {"known_error": "This sort of defect wasn't checked systematically, but donors' levels deeper than 0.1 eV were 0.3 eV from measured ones on average, and anion vacancies' 0.5 eV."}}, "run_times": {"this_property": ["Our DFT code, r²SCAN single point (8 atoms, 75 k-points): 7 s on 4 vCPUs (AMD EPYC).", "Our DFT code, HSE06 single point with band energies (8 atoms, 5×5×5 k-mesh, bands at 1 k-point): 75 s on 16 vCPUs (AMD EPYC).", "Our DFT code, r²SCAN single point with band energies (8 atoms, 147 k-points, bands at 4 k-points): 8 s on 4 vCPUs (AMD EPYC).", "Our DFT code, r²SCAN DFPT Γ-point phonons, permittivity and Born charges with their ground state (8 atoms, 245 k-points, further k-points of its own for the field's response): 2.5 min on 16 vCPUs (Intel Xeon).", "pydefect, finite-size charge corrections, 17 runs: 2 to 3 s each on 4 vCPUs, summing to 36 s.", "Its runs, timed or not, include those on the perfect crystal, and the semilocal search for the defect's structures."]}}